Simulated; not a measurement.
{"formula": "Ba2Sr5Ca3", "space_group": "C2/m", "property": "electric field gradients and quadrupole couplings", "method": {"name": "r²SCAN", "program": "dft", "known_error": "In our tests on 74 crystals, none a known magnet or with a U, 83 quadrupole couplings lay typically 10% from the measured ones, but small ones can be far off, and in four salts with nearly degenerate d orbitals Fe's Mössbauer splittings were mostly 1.6 to 3 times too large."}, "notes": ["The gradients are those of the magnetic state, whose order, uneven filling of the orbitals or slight distortion can give a site a gradient or an asymmetry that the structure's symmetry forbids."], "caution": "Some of these results are doubtful; see the notes after them.", "structure": {"cell": {"a": 21.671, "b": 4.13, "c": 12.911, "beta": 107.04}, "sites": [["Ba", "4i", 0.3096, 0, 0.8987], ["Sr", "2a", 0, 0, 0], ["Sr", "4i", 0.0988, 0, 0.7776], ["Sr", "4i", 0.2992, 0, 0.4079], ["Ca", "2d", 0, 0.5, 0.5], ["Ca", "4i", 0.0986, 0, 0.3198]], "relaxed_in": "r²SCAN", "starting_structure": "a calculated one from the Alexandria database"}, "values": {"sites": null}, "ground_state": {"method": "r²SCAN", "program": "dft", "energy_above_hull_meV_per_atom": 55, "magnetic_order": "antiferromagnetic"}, "notes_on_the_results": {"notes": ["The gradients are for atoms at rest. Vzz is the tensor's principal value of largest size, in 10²¹ V/m², and η its asymmetry. C_Q is the size of eQVzz/h, for ¹³⁷Ba, which has spin 3/2 and Q = +236 mb (Stone, IAEA, INDC(NDS)-0833, 2021). A site's number counts its element's sites in the structure's order. None is given as a value, since a gradient at Ba didn't settle.", "The gradient at Ba didn't settle, since its Vzz of about +4.23 changes by 1.10 on a coarser mesh of k-points.", "Vzz at other sites: Sr1 −0.60, Sr2 −1.33, Sr3 −0.37, Ca1 +0.44 (with η = 1.00, so of unsure sign), Ca2 +0.74. Vzz at Sr1, Sr3 and Ca is unsure, since it changes much with the k-points.", "At another element's site that isn't called unsure, a coarser mesh of k-points may change the gradient by up to a quarter, or by 0.04 × 10²¹ V/m² where it is small.", "The remaining notes are on the crystal's structure and ground state.", "Only some starts reach its moments, and DFT often gives such a metal moments that the real one lacks, so this one's may not be real."]}, "run_times": {"this_property": ["r²SCAN single point with electric field gradients, with its SCF unconverged, 3 runs (20 atoms, spin-polarised): from 15 min to 31 min (both of those: 96 k-points) on 16 vCPUs (Intel Xeon), summing to 67 min.", "r²SCAN single point with electric field gradients, 2 runs (20 atoms, spin-polarised): 18 min (96 k-points) and 51 min (192 k-points) on 32 vCPUs (Intel Xeon).", "Together these used 55 vCPU-hours."]}}